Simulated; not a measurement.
{"what": "The passage of one Co atom through monolayer 1T-HfSe₂ with no defect.", "series": ["Metals through monolayer 1T-HfSe₂ with no defect (the metal changes)", "Co through openings in monolayer 1T-HfSe₂ (the opening changes)", "Co through sheets with no defect (the sheet changes)"], "method": "Plane-wave PAW DFT in our DFT code, with a smooth cutoff about 510 eV, Gaussian smearing of 0.01 eV, a dipole correction and a search for lower electronic states at each minimum and top. Structures, and every value that names no other method, are from r²SCAN+rVV10 on Γ alone, at its own lattice constant. The values of HSE06+rVV10, rev-vdW-DF2, RPBE are single points at those structures, and not their own minima or saddles. HSE06's rVV10 has our DFT code's own fitted damping. RPBE has no dispersion. Each value under energies includes the change that r²SCAN+rVV10 gave on a Γ-centred 3×3 k-mesh. The periodic cell is neutral, with one guest, and the sheet free-standing, with no substrate, metal film or field. Energies are static, with no zero-point or thermal terms, and with collinear spin and no spin–orbit coupling.", "search": "The learned potential PET-MAD-S 1.6 proposed the structures: it dropped the atom on up to ten spots of each face (or of one, where they're alike) and put it at 16 random places in the sheet, all within 2.5 Å of the cell's middle, and relaxed 11 ways through, of which 1 had its minima relaxed in DFT. The minima and tops given here were then relaxed in r²SCAN+rVV10, with every atom free and the cell fixed, the tops by a climbing elastic band. The atom was also dropped on any of the usual sites that those lacked in r²SCAN+rVV10 itself. The path is the lowest over all those hops, which may be joined through copies by symmetry. Hops that looked far lower than the highest weren't climbed. No path was tried on which the atom stays behind in place of one of the sheet's, so a lower route may exist.", "lab_check": "The barriers are unchecked, as we found no measured one for a metal's passage through a known opening. Against related measurements, mostly on supported sheets or bulk crystals, r²SCAN+rVV10 missed two of our marks. Taking a top under the free atom's energy plus 0.3 eV as passable, it gave 4 of 5 reported outcomes (3 of them inferred with DFT's help), but not the only one that was blocked, Au at bilayer silica. For K on graphene it gave a binding 46% (0.46 eV) stronger, and a height just over 7% lower, than those on graphite, against marks of 25% and 7%. It met our marks on 6 bond lengths in graphene's holes (1.2% off on average; 4 are EXAFS fits of N-doped carbon powders) and on adatoms' sites and magnetism (5 of 6 right, but not Co's site).", "known_errors": "The search can miss a lower path or minimum. A second one, with other random starts and twice the effort, moved 5 of 58 random cases' barriers by over 0.1 eV: one down by 0.4 eV (53%), and four up by 8 to 14%. Another learned potential led DFT to a barrier over 0.1 eV lower in 2 of 27 (by 4 to 5%), and to such a deeper minimum in 1 of 28 (by 7% of its binding). Cells about twice as large moved 10 barriers by 0.05 eV on average (1.5% of their mean, but 45% of the smallest), and their binding energies by up to 7%, though the cases that depend most on the k-mesh weren't among them. In 4 cases VASP, on the same structures, differed by up to 0.02 eV in the barrier (at most 8%) and up to 0.13 eV in the binding energy (29% of that one).", "definitions": "A minimum counts if the guest has pulled none of the sheet's atoms from its place, or else only where no other was found. A landing is the lowest such one that an atom dropped from that side relaxed into, which can lie within the sheet, or at which the proposed paths stopped at over 2.1 Å from the middle on that side, if the way from there has the same top. A barrier is the path's top over that landing, so it leaves out the energy to get away again afterwards. The binding energy is the free atom's and the empty sheet's, less that of the deepest minimum that counts, which needn't lie on the path. A height is over the sheet's middle plane, as that lies about the atom. The solid metal is hcp Co.", "empty_sheet": {"cell": "Hf16Se32", "unstrained_lattice_constant_A": 3.755, "faces_are_alike": true, "widest_straight_channel_radius_to_the_nuclei_A": 1.24, "cell_moment_muB": {"r²SCAN+rVV10": 0.0, "HSE06+rVV10": 0.0, "rev-vdW-DF2": 0.0, "RPBE": 0.0}, "highest_filled_and_lowest_empty_level_from_the_upper_vacuum_eV": {"r²SCAN+rVV10": [-5.88, -4.96], "HSE06+rVV10": [-6.13, -4.84]}}, "free_atom_moment_muB": {"r²SCAN+rVV10": 3.0, "HSE06+rVV10": 3.0, "rev-vdW-DF2": 3.0, "RPBE": 3.0}, "outcome": "In r²SCAN+rVV10 the cell's moment is 3 μB at the upper landing and 1 at the top, so the barrier assumes that the spin changes freely on the way.", "energies": {"barrier_from_above_eV": {"r²SCAN+rVV10": 1.6, "HSE06+rVV10": 2.01, "rev-vdW-DF2": 1.25, "RPBE": 1.43}, "binding_energy_eV": {"r²SCAN+rVV10": 3.58, "HSE06+rVV10": 2.62, "rev-vdW-DF2": 4.0, "RPBE": 3.13}, "top_over_the_free_atom_eV": {"r²SCAN+rVV10": -1.69, "HSE06+rVV10": -0.63, "rev-vdW-DF2": -2.38, "RPBE": -1.49}, "top_over_the_deepest_minimum_eV": {"r²SCAN+rVV10": 1.88, "HSE06+rVV10": 1.99, "rev-vdW-DF2": 1.63, "RPBE": 1.64}, "deepest_minimum_over_the_solid_metal_eV": {"r²SCAN+rVV10": 1.32}, "top_over_the_solid_metal_eV": {"r²SCAN+rVV10": 3.2}}, "agreement": {"barrier_from_above": "The 4 functionals span 0.76 eV (47% of r²SCAN+rVV10's value), and agree on the sign.", "binding_energy": "The 4 functionals span 1.38 eV (39% of r²SCAN+rVV10's value), and agree on the sign.", "top_over_the_free_atom": "The 4 functionals span 1.75 eV (104% of r²SCAN+rVV10's value), and agree on the sign."}, "rates": {"about": "log₁₀ of the passages a second of an atom at the upper landing, by Arrhenius's law with an assumed, and not calculated, attempt frequency of 10¹³ per second. It leaves out getting away on the far side, and the atom's leaving by easier ways.", "at_100_C": {"r²SCAN+rVV10": -8.6, "HSE06+rVV10": -14.1, "rev-vdW-DF2": -3.9, "RPBE": -6.3, "spread_in_decades": 10.3}, "at_400_C": {"r²SCAN+rVV10": 1.0, "HSE06+rVV10": -2.0, "rev-vdW-DF2": 3.6, "RPBE": 2.3, "spread_in_decades": 5.7}}, "landing_from_above": {"height_A": 1.91, "nearest_neighbours_A": {"Se": [2.32, 2.32, 2.32], "Hf": [2.88, 2.88, 2.89]}, "guest_hirshfeld_moment_muB": 1.86, "guest_bader_charge_e": 0.4, "largest_move_of_a_sheet_atom_A": 0.16, "cell_moment_muB": {"r²SCAN+rVV10": 3.0, "HSE06+rVV10": 3.0, "rev-vdW-DF2": 1.01, "RPBE": 1.0}, "about_the_moments": "On the finer k-mesh r²SCAN+rVV10 gives the cell 2.78 μB, so these moments, and the splitting of any levels, come partly from the coarser one.", "highest_filled_and_lowest_empty_level_from_the_upper_vacuum_eV": {"r²SCAN+rVV10": [-4.95, -4.8], "HSE06+rVV10": [-5.01, -4.69]}}, "deepest_minimum": {"height_A": 1.04, "nearest_neighbours_A": {"Se": [2.32, 2.32, 2.32, 2.53], "Hf": [2.6, 2.6, 2.6]}, "guest_hirshfeld_moment_muB": 1.22, "guest_bader_charge_e": 0.1, "largest_move_of_a_sheet_atom_A": 0.19, "cell_moment_muB": {"r²SCAN+rVV10": 1.0, "HSE06+rVV10": 1.0, "rev-vdW-DF2": 1.0, "RPBE": 1.0}, "highest_filled_and_lowest_empty_level_from_the_upper_vacuum_eV": {"r²SCAN+rVV10": [-5.51, -5.04], "HSE06+rVV10": [-5.74, -4.91]}}, "top_of_the_path": {"height_A": -0.29, "nearest_neighbours_A": {"Se": [2.2, 2.44], "Hf": [2.42, 2.42, 2.66]}, "guest_hirshfeld_moment_muB": 1.09, "guest_bader_charge_e": -0.12, "sheet_bonds_opened": ["Hf–Se from 2.67 to 3.83 Å", "Hf–Se from 2.67 to 3.78 Å"], "largest_move_of_a_sheet_atom_A": 0.96, "cell_moment_muB": {"r²SCAN+rVV10": 1.0, "HSE06+rVV10": 1.0, "rev-vdW-DF2": 1.0, "RPBE": 1.0}, "highest_filled_and_lowest_empty_level_from_the_upper_vacuum_eV": {"r²SCAN+rVV10": [-5.79, -4.96], "HSE06+rVV10": [-6.08, -4.85]}, "energy_of_bending_the_sheet_alone_eV": 1.95}, "path": {"about": "From above to below, in r²SCAN+rVV10, without the finer mesh. Energies count from the landing from above, and the images' include the smearing's entropy.", "steps": [{"minimum_eV": 0.0, "height_A": 1.91, "nearest_neighbours_A": {"Se": [2.32, 2.32, 2.32], "Hf": [2.88, 2.88, 2.89]}}, {"hop": "not climbed, as it looked far lower than the highest"}, {"minimum_eV": -0.18, "height_A": 1.04, "nearest_neighbours_A": {"Se": [2.32, 2.32, 2.32, 2.53], "Hf": [2.6, 2.6, 2.6]}}, {"hop": "climbed", "top_eV": 1.55, "images_height_A": [1.04, 0.87, 0.33, -0.29, -0.71, -0.92, -1.01, -1.04], "images_eV": [-0.18, 0.17, 1.05, 1.55, 1.07, 0.53, -0.04, -0.18], "images_cell_moment_muB": [1.0, 1.0, 1.0, 1.0, 1.0, 1.0, 1.0, 1.0]}, {"minimum_eV": -0.18, "height_A": -1.04, "nearest_neighbours_A": {"Se": [2.32, 2.32, 2.32, 2.53], "Hf": [2.6, 2.6, 2.6]}}, {"hop": "not climbed, as it looked far lower than the highest"}, {"minimum_eV": 0.0, "height_A": -1.91, "nearest_neighbours_A": {"Se": [2.32, 2.32, 2.32], "Hf": [2.88, 2.88, 2.89]}}]}, "structures": {"about": "Cartesian positions in Å, from r²SCAN+rVV10, of the guest and of 24 of the sheet's atoms about its way.", "cell": [[15.019, 0.0, 0.0], [-7.51, 13.007, 0.0], [0.0, 0.0, 17.0]], "empty": ["Hf -0.94 1.63 0.00", "Se 0.94 0.54 1.56", "Se -0.94 -0.54 -1.55", "Hf -2.82 4.88 0.00", "Se -0.94 3.79 1.56", "Se -2.82 2.71 -1.56", "Hf 0.94 -1.63 0.00", "Se 2.82 -2.71 1.55", "Se 0.94 -3.79 -1.56", "Hf 2.81 1.63 0.00", "Se 4.69 0.54 1.56", "Se 2.82 -0.54 -1.56", "Hf 0.94 4.88 0.00", "Se 2.82 3.79 1.55", "Se 0.94 2.71 -1.56", "Hf 4.69 -1.62 0.00", "Se -4.69 -2.71 1.56", "Hf -4.69 1.62 0.00", "Se -2.82 0.54 1.56", "Se -4.69 -0.54 -1.56", "Hf -0.94 -4.88 0.00", "Hf -2.82 -1.62 0.00", "Se -0.94 -2.71 1.56", "Se -2.82 -3.79 -1.55"], "landing_from_above": ["Co -0.94 -0.54 1.94", "Hf -0.94 1.62 0.03", "Se 1.05 0.61 1.64", "Se -0.94 -0.54 -1.55", "Hf -2.82 4.88 0.01", "Se -0.94 3.79 1.58", "Se -2.79 2.71 -1.55", "Hf 0.94 -1.62 0.03", "Se 2.81 -2.71 1.59", "Se 0.95 -3.77 -1.55", "Hf 2.87 1.66 -0.09", "Se 4.68 0.56 1.54", "Se 2.80 -0.56 -1.54", "Hf 0.94 4.89 0.01", "Se 2.83 3.78 1.54", "Se 0.91 2.70 -1.55", "Hf 4.70 -1.62 0.01", "Se -4.69 -2.71 1.59", "Hf -4.75 1.65 -0.09", "Se -2.93 0.60 1.64", "Se -4.68 -0.56 -1.55", "Hf -0.94 -4.94 -0.09", "Hf -2.81 -1.62 0.03", "Se -0.94 -2.84 1.64", "Se -2.82 -3.77 -1.55"], "deepest_minimum": ["Co -0.94 -0.54 1.16", "Hf -0.94 1.78 -0.01", "Se 1.04 0.60 1.61", "Se -0.94 -0.54 -1.37", "Hf -2.84 4.89 0.02", "Se -0.94 3.84 1.60", "Se -2.82 2.75 -1.58", "Hf 1.07 -1.70 -0.01", "Se 2.86 -2.74 1.60", "Se 0.97 -3.82 -1.58", "Hf 2.81 1.62 -0.03", "Se 4.71 0.56 1.54", "Se 2.85 -0.56 -1.58", "Hf 0.96 4.90 0.02", "Se 2.84 3.80 1.54", "Se 0.95 2.75 -1.58", "Hf 4.72 -1.61 0.02", "Se -4.74 -2.74 1.60", "Hf -4.69 1.62 -0.03", "Se -2.92 0.60 1.61", "Se -4.73 -0.55 -1.58", "Hf -0.94 -4.87 -0.03", "Hf -2.95 -1.70 -0.01", "Se -0.94 -2.82 1.60", "Se -2.85 -3.82 -1.58"], "top_of_the_path": ["Co -0.40 -0.21 -0.48", "Hf -1.05 2.01 0.21", "Se 0.84 0.49 1.48", "Se -1.31 -0.78 -2.40", "Hf -2.85 4.97 0.09", "Se -0.94 4.01 1.76", "Se -2.82 2.81 -1.51", "Hf 1.18 -1.90 0.21", "Se 2.99 -2.81 1.75", "Se 1.02 -3.84 -1.50", "Hf 2.77 1.60 -0.03", "Se 4.66 0.55 1.57", "Se 2.79 -0.62 -1.49", "Hf 1.00 4.97 0.03", "Se 2.80 3.76 1.57", "Se 0.86 2.73 -1.49", "Hf 4.79 -1.61 0.03", "Se -4.62 -2.66 1.44", "Hf -4.72 1.63 0.00", "Se -2.81 0.44 1.41", "Se -4.82 -0.45 -1.66", "Hf -0.94 -4.90 0.00", "Hf -2.70 -1.57 -0.43", "Se -1.03 -2.69 1.43", "Se -2.80 -3.96 -1.66"]}, "run_times": ["relaxation with r²SCAN+rVV10 in our DFT code (3 atoms): 8 s on 8 vCPUs (AMD EPYC).", "starting structures, relaxed by the learned potential PET-MAD-S 1.6 (48 atoms): 27 s on 4 vCPUs (AMD EPYC).", "r²SCAN+rVV10 relaxations in our DFT code, with searches for lower electronic states, 7 runs (48 to 49 atoms): 54 to 478 s each on 16 vCPUs (AMD EPYC).", "a search for resting places and paths, by the learned potential PET-MAD-S 1.6 (49 atoms): 391 s on 8 vCPUs (AMD EPYC).", "r²SCAN+rVV10 climbing elastic band in our DFT code, with a search for lower electronic states at its top (49 atoms): 975 s on 16 vCPUs (AMD EPYC).", "single points in our DFT code, with searches for lower electronic states, by r²SCAN+rVV10, rev-vdW-DF2, RPBE, 5 runs (1 to 49 atoms): 174 to 798 s each on 16 vCPUs (AMD EPYC).", "HSE06+rVV10 single point in our DFT code, started from r²SCAN+rVV10's, with searches for lower electronic states, 5 runs (1 to 49 atoms): 34 to 40 s each on one H200.", "single points in our DFT code, with searches for lower electronic states, by r²SCAN+rVV10 (48 atoms): 51 s on 16 vCPUs (AMD EPYC).", "r²SCAN+rVV10 relaxation of the solid metal in our DFT code (2 atoms): 12 s on 8 vCPUs (AMD EPYC)."]}